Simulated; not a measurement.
{"material": "amorphous SiO₂/largely crystalline HfO₂ with an oxide layer of 75% Tc and 25% Be", "family": "dipole layers between amorphous silica and largely crystalline hafnia", "design": {"dopant": "Be", "codopant": "Tc", "share": 75}, "added_cations_1e14_per_cm2": {"Be": 1.81, "Tc": 5.44}, "method": "Learned potentials made this structure. NEP89 quenched the two films, and PET-MAD relaxed them, and then, with every mass set to 25 u, melted the middle of the stack at 5000 K, held it at 3200 K for 4.5 ps, cooled it to 1400 K in 9 ps and then to 100 K, and relaxed it. r²SCAN at 500 eV (PAW, Γ point, dipole correction) then relaxed it for up to 12 steps, towards 0.12 eV/Å. Atoms tagged 0 stayed where the potentials put them, and those tagged 2 moved as one body. The undoped stacks' and crystalline oxides' values were calculated beforehand in the DFT code, with the same PAW files. A threshold shift is the vacuum step of a blank, which is the same stack with a layer of HfO₂, less this stack's. In trials with Tc alone, no chain of bonds joined the silica to the hafnia in 8 of 11 cells. The shift of such a cell is that of two separate faces with the oxide between them, and not of a bonded gate stack.", "check_against_measurements": "This method missed its check: for six elements, differences between mean shifts were 0.32 V off, where 0.25 was allowed and predicting no change gives 0.44. That supports a large change's direction, and not its size. The other quantities are unchecked. No measured shift was compared for Be. No measured shift was compared for Tc.", "limits": "There is no silicon channel, gate metal or fixed charge, and the layer was put at the interface by hand. The potentials have no explicit long-range electrostatics. PET-MAD's energies favour large dipoles more than r²SCAN's do, so it probably exaggerates differences between layers. The slab's free faces can set its gap. The melt's height is fixed by an assumed volume for each oxide, which the added thickness mostly repeats.", "note": "This is one small glass. Its step scatters from glass to glass by 0.6 to 1.2 V, depending on the layer, so only the mean of many is a prediction. A state's shares are as the DFT code divides it among the atoms, and another division would give other shares.", "zero_of_the_shifts": "The blank only adds HfO₂ to HfO₂, which should shift nothing, yet its vacuum step lies 0.26 ± 0.05 V from that of the stack with no layer, for an unknown cause. So the zero of these shifts is unsure by about that much, and those from the blank were mostly more negative than the measured ones.", "r2SCAN": {"vacuum_step_hafnia_less_silica_eV": -2.52, "slab_gap_eV": 1.254, "highest_filled_state_shares": {"O": 0.98, "Si": 0.0, "Hf": 0.0, "Be": 0.0, "Tc": 0.02}, "lowest_empty_state_shares": {"O": 0.46, "Si": 0.0, "Hf": 0.03, "Be": 0.0, "Tc": 0.5}, "threshold_shift_V": 0.898, "largest_force_left_eV_per_angstrom": 0.085, "dopants": {"Be": {"effective_coordination_number": 3.78, "oxygen_bond_angstrom": 1.632, "share_of_its_oxygens_on_Si": 0.0, "share_of_its_oxygens_on_Hf": 0.71}, "Tc": {"effective_coordination_number": 4.13, "oxygen_bond_angstrom": 1.739, "share_of_its_oxygens_on_Si": 0.0, "share_of_its_oxygens_on_Hf": 0.46}}, "Si_O_Si_bridges": 48, "oxygens_on_one_Si": 0, "O_O_bonds": 0}, "structure_from_the_learned_potentials": {"cell_angstrom": [10.5, 10.5, 31.0], "elements": "O Si O Si O O O Si Si Si Si O O O O O O O Si O O O O O O O O Si Si O O O Si Si Si Si O O O O O Si O Si Si O O Si O O O Si Si Si O O Si O O O O O O O O O O Si Si O O Si O O O O Hf O Hf O Hf O O O O O O O Hf O O O O Hf O Hf Hf Hf Hf Hf O O O O O O O O Hf Hf O O O O O O O O Hf Hf O O Hf O Hf O O Hf O Hf O Hf O O Hf O Hf O Hf Hf O Hf O O O O O O Be Tc O O O O O Tc O Tc O O O O O Tc O O O Tc O O O O O Tc Be", "tags": "1110001101110111100011001101110100101100111100011110000000010000010000011221121111111212211212212211222212111121112221121222222221121121221211221111111111111111111111111111111", "positions_angstrom": [[8.34, 5.39, 12.011], [3.446, 2.255, 11.933], [6.495, 2.341, 9.957], [8.991, 2.382, 6.31], [5.299, 9.043, 7.209], [9.316, 6.219, 5.224], [2.399, 1.235, 12.65], [8.883, 0.84, 11.443], [4.609, 7.704, 7.792], [2.141, 4.867, 11.323], [6.355, 2.396, 11.589], [1.778, 0.125, 10.338], [9.418, 9.768, 7.571], [10.372, 1.333, 11.878], [7.143, 5.289, 9.702], [2.986, 6.286, 11.275], [4.379, 5.164, 9.447], [3.86, 3.095, 8.097], [1.38, 1.75, 6.669], [6.755, 5.609, 5.216], [2.99, 3.792, 12.213], [4.523, 7.709, 9.425], [10.026, 8.776, 5.223], [5.055, 3.831, 5.957], [6.279, 3.955, 11.948], [8.758, 1.09, 9.843], [8.08, 2.36, 7.663], [4.396, 6.446, 10.454], [9.79, 5.804, 11.401], [9.944, 7.296, 11.97], [10.437, 7.407, 7.421], [7.658, 1.612, 12.184], [5.292, 5.45, 5.89], [2.692, 6.386, 6.241], [2.711, 0.984, 9.354], [8.342, 5.941, 8.849], [5.682, 6.408, 11.461], [9.68, 5.7, 9.768], [0.071, 2.704, 6.582], [8.96, 0.892, 5.605], [1.984, 4.346, 9.769], [1.249, 0.434, 11.844], [0.616, 5.001, 11.866], [10.095, 8.778, 11.44], [9.948, 10.167, 6.073], [8.339, 5.241, 7.409], [8.464, 3.611, 5.39], [7.501, 1.55, 8.944], [8.798, 9.735, 11.707], [0.807, 9.444, 12.297], [4.984, 1.844, 12.269], [4.161, 2.634, 6.575], [5.199, 0.071, 7.724], [8.218, 5.172, 5.79], [0.951, 0.298, 6.07], [2.693, 2.35, 5.903], [10.4, 7.28, 5.79], [2.547, 5.174, 7.334], [3.906, 0.121, 8.702], [10.326, 8.706, 9.821], [8.208, 7.57, 8.69], [5.4, 6.366, 7.257], [3.919, 6.022, 5.206], [6.625, 0.3, 8.431], [1.715, 1.569, 8.232], [3.35, 2.087, 10.333], [4.995, 1.237, 6.598], [9.597, 8.398, 8.421], [3.162, 4.442, 8.661], [3.12, 7.67, 7.135], [1.366, 6.71, 5.389], [6.874, 5.296, 11.31], [7.421, 0.884, 20.715], [1.834, 9.746, 25.789], [1.834, 6.248, 25.794], [5.445, 9.936, 21.94], [4.025, 4.535, 21.709], [1.832, 2.745, 25.79], [3.135, 1.292, 18.3], [3.965, 3.248, 17.57], [3.787, 1.006, 21.691], [2.792, 2.782, 22.009], [2.179, 0.972, 20.31], [5.286, 6.149, 22.189], [10.081, 1.597, 19.916], [4.239, 4.498, 23.78], [8.484, 0.872, 17.419], [9.488, 4.503, 23.779], [2.984, 7.996, 25.365], [2.938, 9.594, 21.791], [5.794, 7.967, 20.469], [9.492, 7.995, 23.78], [5.0, 0.864, 17.172], [2.981, 0.996, 25.362], [6.759, 0.998, 23.977], [1.428, 6.142, 20.398], [0.398, 9.746, 24.26], [5.649, 6.247, 24.264], [4.068, 7.794, 21.678], [9.311, 7.971, 21.603], [9.485, 1.002, 23.777], [1.514, 4.498, 23.975], [9.525, 9.75, 25.728], [9.523, 2.75, 25.73], [6.075, 4.921, 17.079], [9.526, 6.247, 25.736], [6.331, 10.096, 19.035], [6.703, 2.489, 18.289], [1.638, 9.431, 20.157], [9.17, 4.717, 21.744], [6.763, 4.499, 23.974], [1.724, 4.361, 15.941], [0.001, 2.648, 22.193], [2.746, 7.718, 20.076], [4.235, 0.997, 23.78], [7.086, 6.247, 25.793], [4.276, 9.748, 25.738], [1.561, 2.625, 18.552], [6.401, 2.556, 20.351], [8.23, 0.998, 25.362], [4.606, 1.518, 19.885], [4.276, 6.245, 25.733], [8.235, 7.997, 25.364], [1.518, 7.997, 23.974], [2.981, 4.495, 25.364], [7.082, 2.749, 25.791], [6.766, 7.996, 23.976], [5.645, 2.749, 24.264], [7.084, 9.746, 25.79], [9.236, 0.998, 21.65], [0.078, 9.868, 21.824], [5.646, 9.746, 24.265], [7.987, 9.533, 22.066], [0.197, 6.368, 22.13], [0.396, 2.748, 24.261], [2.163, 6.771, 14.206], [8.233, 4.498, 25.363], [1.51, 0.997, 23.973], [1.294, 2.897, 20.559], [0.398, 6.248, 24.264], [5.349, 2.756, 22.098], [10.428, 1.448, 17.931], [4.24, 8.003, 23.783], [4.272, 2.747, 25.732], [0.231, 9.857, 18.481], [1.564, 0.801, 16.908], [2.785, 9.825, 18.484], [9.899, 3.366, 17.212], [9.69, 8.676, 18.78], [4.8, 4.659, 18.124], [6.343, 7.564, 17.764], [3.806, 5.99, 18.004], [6.908, 9.843, 16.183], [8.384, 8.775, 19.83], [9.959, 5.814, 15.91], [7.413, 8.204, 16.644], [5.347, 4.413, 19.876], [0.402, 4.814, 16.861], [1.668, 8.622, 16.29], [7.445, 7.238, 15.285], [0.959, 5.767, 18.221], [8.009, 3.208, 21.317], [9.013, 8.21, 17.373], [6.76, 9.449, 20.543], [0.142, 7.839, 19.956], [4.299, 7.578, 15.769], [2.802, 6.184, 21.996], [6.733, 1.227, 17.004], [3.219, 9.314, 13.969], [8.175, 6.358, 21.443], [0.028, 4.543, 20.314], [6.816, 2.118, 15.612], [2.637, 4.488, 20.162], [2.844, 8.07, 15.045], [1.577, 9.757, 17.358]]}, "structure_after_r2SCAN": {"cell_angstrom": [10.5, 10.5, 31.0], "elements": "O Si O Si O O O Si Si Si Si O O O O O O O Si O O O O O O O O Si Si O O O Si Si Si Si O O O O O Si O Si Si O O Si O O O Si Si Si O O Si O O O O O O O O O O Si Si O O Si O O O O Hf O Hf O Hf O O O O O O O Hf O O O O Hf O Hf Hf Hf Hf Hf O O O O O O O O Hf Hf O O O O O O O O Hf Hf O O Hf O Hf O O Hf O Hf O Hf O O Hf O Hf O Hf Hf O Hf O O O O O O Be Tc O O O O O Tc O Tc O O O O O Tc O O O Tc O O O O O Tc Be", "tags": "1110001101110111100011001101110100101100111100011110000000010000010000011221121111111212211212212211222212111121112221121222222221121121221211221111111111111111111111111111111", "positions_angstrom": [[8.33, 5.42, 12.013], [3.447, 2.25, 11.928], [6.496, 2.34, 9.954], [8.991, 2.382, 6.31], [5.299, 9.043, 7.209], [9.316, 6.219, 5.224], [2.413, 1.209, 12.648], [8.885, 0.838, 11.434], [4.609, 7.704, 7.792], [2.133, 4.867, 11.319], [6.358, 2.397, 11.579], [1.77, 0.126, 10.327], [9.418, 9.768, 7.571], [10.376, 1.331, 11.876], [7.142, 5.289, 9.702], [2.973, 6.287, 11.261], [4.378, 5.159, 9.455], [3.86, 3.095, 8.097], [1.38, 1.75, 6.669], [6.755, 5.609, 5.216], [2.968, 3.777, 12.204], [4.521, 7.708, 9.423], [10.026, 8.776, 5.223], [5.055, 3.831, 5.957], [6.297, 3.955, 11.946], [8.757, 1.085, 9.84], [8.08, 2.36, 7.663], [4.387, 6.447, 10.449], [9.786, 5.819, 11.407], [9.943, 7.307, 11.996], [10.437, 7.407, 7.421], [7.661, 1.61, 12.176], [5.292, 5.45, 5.89], [2.692, 6.386, 6.241], [2.711, 0.983, 9.347], [8.342, 5.941, 8.849], [5.672, 6.406, 11.46], [9.677, 5.714, 9.778], [0.071, 2.704, 6.582], [8.96, 0.892, 5.605], [1.983, 4.339, 9.769], [1.253, 0.432, 11.83], [0.612, 5.014, 11.873], [10.101, 8.779, 11.439], [9.948, 10.167, 6.073], [8.339, 5.241, 7.409], [8.464, 3.611, 5.39], [7.501, 1.549, 8.937], [8.803, 9.735, 11.712], [0.814, 9.447, 12.296], [4.987, 1.853, 12.27], [4.161, 2.634, 6.575], [5.199, 0.071, 7.724], [8.218, 5.172, 5.79], [0.951, 0.298, 6.07], [2.693, 2.35, 5.903], [10.4, 7.28, 5.79], [2.547, 5.174, 7.334], [3.906, 0.121, 8.702], [10.328, 8.694, 9.825], [8.208, 7.57, 8.69], [5.4, 6.366, 7.257], [3.919, 6.022, 5.206], [6.625, 0.3, 8.431], [1.715, 1.569, 8.232], [3.353, 2.078, 10.333], [4.995, 1.237, 6.598], [9.597, 8.398, 8.421], [3.162, 4.442, 8.661], [3.12, 7.67, 7.135], [1.366, 6.71, 5.389], [6.87, 5.303, 11.304], [7.697, 0.176, 20.479], [2.167, 9.064, 25.466], [2.168, 5.566, 25.471], [5.786, 9.237, 21.637], [4.374, 3.858, 21.382], [2.165, 2.063, 25.467], [3.512, 0.59, 17.972], [4.344, 2.557, 17.274], [4.137, 0.317, 21.375], [3.142, 2.1, 21.695], [2.541, 0.285, 20.007], [5.628, 5.475, 21.852], [10.426, 0.88, 19.59], [4.572, 3.816, 23.457], [8.865, 0.184, 17.078], [9.822, 3.822, 23.456], [3.318, 7.315, 25.042], [3.28, 8.911, 21.488], [6.125, 7.347, 20.143], [9.825, 7.314, 23.458], [5.366, 0.195, 16.83], [3.314, 0.314, 25.04], [7.093, 0.317, 23.654], [1.782, 5.447, 20.055], [0.732, 9.064, 23.937], [5.983, 5.566, 23.942], [4.402, 7.124, 21.365], [9.673, 7.263, 21.291], [9.818, 0.32, 23.454], [1.847, 3.816, 23.652], [9.858, 9.068, 25.405], [9.856, 2.068, 25.407], [6.475, 4.21, 16.755], [9.86, 5.566, 25.413], [6.732, 9.426, 18.685], [7.078, 1.788, 17.968], [1.994, 8.751, 19.837], [9.53, 4.012, 21.41], [7.097, 3.817, 23.651], [2.206, 3.6, 15.653], [0.342, 1.965, 21.869], [3.092, 7.032, 19.764], [4.568, 0.315, 23.457], [7.419, 5.565, 25.47], [4.609, 9.067, 25.415], [1.935, 1.926, 18.243], [6.74, 1.881, 20.017], [8.564, 0.316, 25.039], [4.982, 0.811, 19.575], [4.609, 5.563, 25.41], [8.568, 7.315, 25.041], [1.852, 7.315, 23.651], [3.314, 3.813, 25.041], [7.416, 2.068, 25.468], [7.099, 7.314, 23.653], [5.979, 2.067, 23.941], [7.418, 9.064, 25.468], [9.582, 0.314, 21.322], [0.425, 9.178, 21.512], [5.98, 9.065, 23.942], [8.328, 8.808, 21.748], [0.543, 5.668, 21.811], [0.729, 2.066, 23.938], [2.774, 5.986, 14.125], [8.566, 3.816, 25.04], [1.843, 0.315, 23.65], [1.654, 2.203, 20.239], [0.731, 5.567, 23.941], [5.702, 2.087, 21.772], [10.815, 0.753, 17.587], [4.574, 7.321, 23.46], [4.606, 2.065, 25.409], [0.612, 9.158, 18.172], [1.951, 0.094, 16.595], [3.174, 9.136, 18.198], [10.314, 2.667, 16.841], [10.088, 7.973, 18.442], [5.178, 3.98, 17.775], [6.777, 6.789, 17.518], [4.188, 5.31, 17.625], [7.248, 9.117, 15.936], [8.752, 8.111, 19.508], [10.459, 5.09, 15.496], [7.772, 7.467, 16.356], [5.712, 3.742, 19.537], [0.851, 4.093, 16.495], [2.067, 7.9, 16.046], [7.802, 6.507, 14.998], [1.332, 5.047, 17.888], [8.38, 2.486, 20.966], [9.391, 7.507, 17.05], [7.142, 8.769, 20.201], [0.483, 7.133, 19.63], [4.818, 7.246, 15.516], [3.141, 5.496, 21.671], [7.11, 0.513, 16.683], [3.41, 8.628, 13.617], [8.544, 5.66, 21.08], [0.384, 3.845, 19.989], [7.214, 1.382, 15.283], [2.999, 3.8, 19.837], [3.284, 7.443, 14.808], [1.97, 9.062, 17.058]]}, "run_times": ["melt and quench of 2 cells with the learned potential PET-MAD, 64 runs (175 atoms): 2,237 to 7,540 s each on 4 vCPUs (AMD EPYC, Intel Xeon).", "r²SCAN relaxation, 126 runs (175 atoms): 213 to 1,659 s each on 16 vCPUs (AMD EPYC, Intel Xeon).", "HSE06 single point, 3 runs (175 atoms): 982 to 1,616 s each on 16 vCPUs (AMD EPYC, Intel Xeon)."]}